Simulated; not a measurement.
{"formula": "HgS2O7", "space_group": "P2_1/c", "property": "band gap under pressure", "method": {"name": "r²SCAN, from cells of slightly less and more volume with the shape and atoms relaxed, at 0 K", "program": "dft", "known_error": "In our tests of r²SCAN on nine mostly stiff crystals without moments, the gap's dE/d ln V was on average 1.0 eV from the measured one and its dE/dP 7 meV per GPa, though a soft crystal's error per GPa can be many times that."}, "notes": ["The slopes leave out spin–orbit coupling, which can change them.", "The remaining notes are on the crystal's structure and ground state.", "The gap in r²SCAN is typically 20 to 30% too narrow, by our tests."], "structure": {"cell": {"a": 5.225, "b": 13.029, "c": 9.611, "beta": 120.54}, "sites": [["Hg", "4e", 0.1398, 0.1573, 0.326], ["S", "4e", 0.2647, 0.6777, 0.5944], ["S", "4e", 0.3632, 0.0196, 0.6915], ["O", "4e", 0.0176, 0.1687, 0.0547], ["O", "4e", 0.2049, 0.5159, 0.2699], ["O", "4e", 0.2233, 0.1068, 0.5853], ["O", "4e", 0.2467, 0.7383, 0.7168], ["O", "4e", 0.3161, 0.5598, 0.6614], ["O", "4e", 0.4504, 0.5615, 0.1202], ["O", "4e", 0.4821, 0.2023, 0.9225]], "relaxed_in": "r²SCAN", "starting_structure": "a calculated one from the Materials Project"}, "values": {"gap_slope_with_pressure_meV_per_GPa": 53.2, "gap_slope_with_log_volume_eV": -1.13, "least_direct_gap_slope_with_log_volume_eV": -1.35, "hydrostatic_bulk_modulus_GPa": 21.3}, "ground_state": {"method": "r²SCAN", "program": "dft", "energy_above_hull_meV_per_atom": 0, "band_gap_eV": 3.36, "band_gap_with_spin_orbit_eV": 3.33, "magnetic_order": "none"}, "notes_on_the_results": {"notes": ["With 2% less and more volume (steps of 0.02 in ln V), and the shape and atoms relaxed, the pressure changes by +0.45 and −0.40 GPa, which is a bulk modulus of 21.3 GPa. Each 1% of volume changes a by 0.33%, b by 0.29% and c by 0.50%, and the angles too.", "The r²SCAN gap changes by +22 meV when squeezed and by −23 meV when stretched, so dE/d ln V is −1.13 eV and dE/dP is 53.2 meV per GPa.", "The least direct gap changes by +25 meV when squeezed and by −29 meV when stretched, so its dE/d ln V is −1.35 eV and its dE/dP is 63.5 meV per GPa."]}, "run_times": {"this_property": ["r²SCAN relaxation in a fixed cell, 9 runs (40 atoms, 72 k-points): from 30 s to 2.3 min (both of those: 4 steps) on 16 vCPUs, summing to 14 min.", "r²SCAN single point with band energies, 3 runs (40 atoms, 24 k-points, bands at 35 k-points): 12 to 45 s each on 16 vCPUs, summing to 83 s.", "Together these used 4.1 vCPU-hours."]}}